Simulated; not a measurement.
{"formula": "Rh3Pt5", "space_group": "I-4m2", "property": "relaxed structure and formation energy", "method": {"name": "r²SCAN", "program": "dft", "known_error": "On alloys and other crystals with few anions or none in our tests, it missed measured formation enthalpies by 0.05 eV per atom and volumes by 1.5% on average. Its competing phases and elements may have used any of our builds. Put on one zero, their energies agreed within 0.13 meV per atom in nine of ten, but about one magnetic run in fifty ended in another state."}, "notes": ["A learned potential took the relaxation's first steps, and DFT finished it. No distortion of lower symmetry was looked for, except any that an order of spins or orbitals brings, so the crystal may be unstable against one.", "The hull is built from a list of measured and predicted phases of these elements, in the same method. Most of those were relaxed by a learned potential and then loosely by DFT, which in a few left the potential's cell as it was.", "In our tests the cohesive energies of 22 transition metals missed by 0.4 eV per atom on average, and a compound carries its elements' errors in proportion.", "The states at the Fermi level are averaged over about 0.1 eV.", "A label such as Rh1 counts that element's sites, in the structure's order.", "The formation energy is relative to fcc Rh and fcc Pt.", "Our list of phases has no other structure of this formula, so none was compared.", "The calculation leaves out spin–orbit coupling, which is strong on Rh, and can change or remove the moments, and with them the order and any gap."], "caution": "Some of these results are doubtful; see the notes after them.", "structure": {"cell": {"a": 3.89, "c": 15.615}, "sites": [["Rh", "2a", 0, 0, 0], ["Rh", "4f", 0, 0.5, 0.122], ["Pt", "2b", 0, 0, 0.5], ["Pt", "4e", 0, 0, 0.2507], ["Pt", "4f", 0, 0.5, 0.6236]], "relaxed_in": "r²SCAN", "before_relaxation": {"source": "a calculated one from the Alexandria database", "space_group": "I-4m2", "cell": {"a": 3.916, "c": 15.757}, "sites": [["Rh", "2a", 0, 0, 0], ["Rh", "4f", 0, 0.5, 0.1231], ["Pt", "2b", 0, 0, 0.5], ["Pt", "4e", 0, 0, 0.2501], ["Pt", "4f", 0, 0.5, 0.6232]]}}, "values": {"formation_energy_eV_per_atom": -0.022, "energy_above_hull_meV_per_atom": 6, "cohesive_energy_eV_per_atom": 5.61, "band_gap_eV": 0.0, "states_at_fermi_level_per_eV_per_atom": 1.6, "unenhanced_sommerfeld_coefficient_mJ_per_K2_per_mol_of_atoms": 3.78, "density_g_per_cm3": 18.05, "volume_Å3_per_atom": 14.77, "magnetic_order": "ferromagnetic", "kind_of_order_is_decided_in_this_method": false, "net_moment_μB_per_formula_unit": 3.48, "dimensions_of_bonding": 3, "is_polar": false, "nearest_neighbours_Å": {"Rh–Pt": 2.72, "Rh–Rh": 2.72, "Pt–Pt": 2.74}, "neighbours": {"Rh1": "4 Rh at 2.72 Å and 8 Pt (4 at 2.74 and 4 at 2.75 Å) [cuboctahedron]", "Rh2": "2 Rh at 2.72 Å and 10 Pt at 2.72 to 2.80 Å [cuboctahedron]", "Pt1": "8 Rh (4 at 2.72 and 4 at 2.75 Å) and 4 Pt at 2.74 Å [cuboctahedron]", "Pt2": "8 Pt (4 at 2.75, 2 at 2.76 and 2 at 2.78 Å) and 4 Rh (2 at 2.78 and 2 at 2.80 Å) [cuboctahedron]", "Pt3": "6 Rh (2 at 2.74 and 4 at 2.75 Å) and 6 Pt (2 at 2.74, 2 at 2.76 and 2 at 2.78 Å) [cuboctahedron]"}, "lowest_mixture_of_other_formulas": [{"formula": "RhPt2", "space_group": "Immm", "share_of_atoms": 0.75, "formation_energy_eV_per_atom": -0.028, "structure_is_from": "Alexandria"}, {"formula": "RhPt", "space_group": "I4_1/amd", "share_of_atoms": 0.25, "formation_energy_eV_per_atom": -0.029, "structure_is_from": "Alexandria"}], "energy_above_that_mixture_meV_per_atom": 6}, "notes_on_the_results": {"notes": ["The relaxed crystal is itself among the listed phases, one from Alexandria.", "The magnetic order is undecided, since the lowest states are too close to rank with confidence. DFT often gives a metal weak moments that the real one lacks, so this one's may not be real.", "Its bands and formation energy have no values with spin–orbit coupling, since the further runs for that didn't find the crystal's magnetic state again. Those runs have no gap, with the coupling or without it."]}, "run_times": {"relaxation_and_ground_state": ["The learned potential PET-MAD, first guess at the structure, which DFT may not use (8 atoms): 13 s on 4 vCPUs (Intel Xeon).", "r²SCAN single point, 65 runs: from 9 s (8 atoms, 243 k-points, light settings) to 50 s (16 atoms, 196 k-points, spin-polarised, light settings) on 4 vCPUs (AMD EPYC), summing to 29 min.", "r²SCAN single point, 6 runs (16 atoms, spin-polarised): from 17 s (200 k-points, light settings) to 26 s (392 k-points) on 16 vCPUs (AMD EPYC), summing to 2.1 min.", "r²SCAN relaxation, 3 runs (8 atoms): from 12 s (784 k-points, 4 steps) to 18 s (400 k-points, spin-polarised, 5 steps) on 16 vCPUs (AMD EPYC), summing to 45 s.", "r²SCAN relaxation (8 atoms, 400 k-points, 4 steps): 19 s on 4 vCPUs (AMD EPYC).", "r²SCAN single point with band energies (8 atoms, 784 k-points, bands at 172 k-points, spin-polarised): 28 s on 16 vCPUs (AMD EPYC).", "r²SCAN single point with density of states, 2 runs (8 atoms, 144 k-points, 1,152-point k-mesh for the density of states, spin-polarised): 36 to 42 s each on 4 vCPUs (AMD EPYC).", "r²SCAN+SOC single point with density of states (8 atoms, 144 k-points, 1,152-point k-mesh for the density of states): 31 s on 16 vCPUs (AMD EPYC).", "Together these used 3.1 vCPU-hours."]}}